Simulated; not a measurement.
{"formula": "VCrNi6", "space_group": "Amm2", "property": "Bader charges", "method": {"name": "r²SCAN, with Bader's analysis of the density", "program": "our DFT code", "known_error": "In our tests on over 100 crystals, our DFT code's and VASP's mean charges of an element differed by 0.01 e in the median, and by about 0.3 e at most, in perchlorates, where our DFT code's match a calculation with all the electrons."}, "notes": ["Sites are numbered by element in the order of the structure's list, and are given only where an element's atoms differ by 0.05 e or more.", "A Bader charge is not an oxidation state: in a salt it's usually smaller, and in an alloy it also counts how the atoms share the space.", "Our own script averages the atoms' charges, and gives any maximum of the density on a bond between two like atoms of a non-metal or metalloid to those atoms.", "Electrons between the atoms, as in an electride, count as an atom's unless the density has a maximum there.", "The remaining notes are on the crystal's structure and ground state.", "r²SCAN puts the magnetic metals Cr, Fe and Co too low in energy beside many of their compounds, so one that has been made can seem unstable, most of all where that element is among its competing phases.", "r²SCAN can give a metal moments that are too large, or that the real one lacks, and can choose the wrong order."], "values": {"mean_charges_e": {"V": 1.06, "Cr": 0.68, "Ni": -0.29}, "charges_of_unlike_sites_e": {"Ni1": -0.13, "Ni2": -0.2, "Ni3": -0.35, "Ni4": -0.35}, "mean_basin_volumes_Å3": {"V": 9.4, "Cr": 10.1, "Ni": 11.5}}, "structure": {"cell": {"a": 3.494, "b": 7.108, "c": 7.12}, "sites": [["V", "2a", 0, 0, 0], ["Cr", "2b", 0.5, 0, 0.2716], ["Ni", "2a", 0, 0, 0.5166], ["Ni", "2b", 0.5, 0, 0.7647], ["Ni", "4d", 0, 0.2499, 0.2611], ["Ni", "4e", 0.5, 0.2467, 0.0147]], "relaxed_in": "r²SCAN", "starting_structure": "a calculated one from the Alexandria database"}, "ground_state": {"method": "r²SCAN", "program": "our DFT code", "energy_above_hull_meV_per_atom": 74, "magnetic_order": "ferrimagnetic"}, "run_times": {"this_property": ["Our DFT code, r²SCAN single point with Bader charges (8 atoms, 1,008 k-points, spin-polarised): 66 s on 16 vCPUs (AMD EPYC)."]}}